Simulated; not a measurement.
{"formula": "AgCuOTe", "space_group": "P4/nmm", "property": "magnetic ground state among collinear orders", "method": {"name": "r²SCAN", "program": "dft", "known_error": "On metals with no moment on V to Ni or in an f shell in our tests, it told rightly whether a magnet has a net moment or is an antiferromagnet in 4 of 7, gave moments to 7 of 18 that have no magnetic order, and made weak magnets' moments several times too large. Its competing phases and elements may have used any of our builds. Put on one zero, their energies agreed within 0.13 meV per atom in nine of ten, but about one magnetic run in fifty ended in another state."}, "notes": ["The moments are spins alone, and a site's is that within a sphere whose radius is about 0.4 of its atom's shortest bond.", "The values with spin–orbit coupling rest on a further run, with no atom moved and the spins started along c. All the others leave it out.", "r²SCAN binds monovalent Cu in oxides too weakly against divalent Cu and the metal, by about 0.1 eV for each Cu atom in our test against measurement. So it makes Cu₂O unstable against CuO and Cu, though the real one is stable.", "r²SCAN can give a metal moments that are too large, or that the real one lacks, and can choose the wrong order."], "caution": "Some of these results are doubtful; see the notes after them.", "structure": {"origin_choice": 2, "cell": {"a": 3.807, "c": 10.79}, "sites": [["Ag", "2c", 0.25, 0.25, 0.4173], ["Cu", "2c", 0.25, 0.25, 0.9692], ["O", "2a", 0.75, 0.25, 0], ["Te", "2c", 0.25, 0.25, 0.6857]], "relaxed_in": "r²SCAN", "starting_structure": "a calculated one from the Open Quantum Materials Database"}, "values": {"magnetic_order": "antiferromagnetic", "kind_of_order_is_decided_in_this_method": true, "net_moment_μB_per_formula_unit": 0.0, "site_moments_μB": {"Cu": [0.52, -0.52]}, "with_spin_orbit": {"sizes_of_spin_moments_μB": {"Cu": 0.53}}, "without_it_on_the_same_k_points": {"sizes_of_spin_moments_μB": {"Cu": 0.52}}, "list_of_orders": [{"order": "the ground state's order (spins opposed in half of the Cu–Cu pairs at 2.81 Å, all at 3.79 Å and half at 10.28 Å)", "energy_meV_per_magnetic_atom": -66}, {"order": "spins opposed in half of the Cu–Cu pairs at 2.81 Å, half at 3.79 Å and half at 10.28 Å", "energy_meV_per_magnetic_atom": -19.7}, {"order": "parallel spins (0.3 μB on Cu)", "energy_meV_per_magnetic_atom": 0}, {"order": "spins opposed in none of the Cu–Cu pairs at 2.81 Å, none at 3.79 Å and all at 10.28 Å (0.3 μB on Cu)", "energy_meV_per_magnetic_atom": 1.8}]}, "ground_state": {"method": "r²SCAN", "program": "dft", "energy_above_hull_meV_per_atom": 177}, "notes_on_the_results": {"notes": ["By their coarse meshes of k-points, the list's energies can be several meV off.", "The crystal's relaxation moved far from the starting structure.", "Spins are opposed in half of the Cu–Cu pairs at 2.77 Å and in all at 3.81 Å. The spins form alternating (110) layers, 2.7 Å apart. The pairs that O bridges at over 140° are Cu–O–Cu at 3.81 Å (160°), all opposed.", "This is the lowest state found from 12 collinear starts. The list's distances and energies, per Cu, are from rougher runs with fewer k-points, on the structure relaxed from parallel spins. With the two compared states relaxed and with the full k-points, this state lies 73 meV per Cu below parallel spins. The list leaves out further states, from +5.7 up."]}}